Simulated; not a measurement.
{"formula": "NaSm3Ti2Sb2O14", "space_group": "C2/m", "property": "band gap", "method": {"name": "HSE06, without phonons or spin–orbit coupling, but for the values that name the coupling", "program": "our DFT code"}, "notes": ["Real 4f levels can lie within the gap, and absorb light below it.", "The remaining notes are on the crystal's structure and ground state.", "Sm is calculated as trivalent, with its 4f electrons held in the core, so their moment and levels are left out. Its PAW file is pslibrary's, regenerated with an added f projector that was set by agreement with VASP.", "Sm's empty 4f level may really lie below the conduction band, and narrow the gap.", "The ground state's values with spin–orbit coupling are our DFT code's without it, plus the changes that VASP finds in r²SCAN, since our DFT code can't add it with our PAW files that hold 4f electrons in the core."], "structure": {"cell": {"a": 12.502, "b": 7.36, "c": 7.217, "beta": 124.5}, "sites": [["Na", "2a", 0, 0, 0], ["Sm", "2c", 0, 0, 0.5], ["Sm", "4e", 0.25, 0.25, 0], ["Ti", "2b", 0, 0.5, 0], ["Ti", "2d", 0, 0.5, 0.5], ["Sb", "4f", 0.25, 0.25, 0.5], ["O", "4i", 0.1284, 0, 0.8736], ["O", "4i", 0.1738, 0, 0.4286], ["O", "4i", 0.4292, 0, 0.1819], ["O", "8j", 0.1235, 0.2999, 0.5756], ["O", "8j", 0.1297, 0.3092, 0.1797]], "relaxed_in": "r²SCAN", "starting_structure": "a calculated one from the Alexandria database"}, "values": {"band_gap_eV": 4.05, "gap_type": "direct", "valence_top_at": "Γ", "conduction_bottom_at": "Γ", "least_direct_gap_eV": 4.05, "band_gap_with_spin_orbit_eV": 4.0, "least_direct_gap_with_spin_orbit_eV": 4.0}, "ground_state": {"method": "r²SCAN", "program": "our DFT code", "energy_above_hull_meV_per_atom": 0, "band_gap_eV": 2.9, "band_gap_with_spin_orbit_eV": 2.85, "magnetic_order_without_4f_moments": "none"}, "notes_on_the_results": {"notes": ["The gap with spin–orbit coupling is HSE06's, less the 0.05 eV that the coupling takes from the gap in VASP's r²SCAN on this structure. That is only an estimate. The least direct gap with it is estimated in the same way. The coupling can't be added in our DFT code, since our PAW files with 4f electrons in the core are only scalar-relativistic."], "on_the_method": {"known_error": "In our tests on 35 oxides of early transition metals to which it gave over 4 eV, HSE06's gap was always wider than the measured one, mostly an edge of absorption, by 1.0 eV on average."}}, "run_times": {"this_property": ["Our DFT code, HSE06 single point with band energies (22 atoms, 45 k-points, bands at 6 k-points): 4.0 min on 16 vCPUs (AMD EPYC)."]}}